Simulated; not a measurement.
{"formula": "MgTlP", "space_group": "R-3m", "property": "plasma frequency and Fermi velocity", "method": {"name": "r²SCAN+rVV10", "program": "The DFT code and BoltzTraP2 26.3.1", "known_error": "In our tests on 28 metals, its plasma frequencies missed the measured ones by 13% in the median and were mostly too high, most of all in the magnets Fe and FeSn, at 1.7 and 2.6 times the measured."}, "notes": ["BoltzTraP2 interpolated the bands from 438 irreducible k-points. The sums over the Fermi surface are at 300 K, without spin–orbit coupling. The plasma frequency is Drude's, unscreened. All electrons are taken to have one mean free path λ, which isn't calculated. Correlations that make electrons heavier are left out."], "caution": "Some of these results are doubtful; see the notes after them.", "structure": {"cell": {"a": 4.282, "c": 28.336}, "sites": [["Mg", "6c", 0, 0, 0.2006], ["Tl", "6c", 0, 0, 0.3781], ["P", "6c", 0, 0, 0.1076]], "relaxed_in": "r²SCAN+rVV10", "starting_structure": "a calculated one from the Alexandria database"}, "values": {"plasma_frequency_eV": 1.01, "rms_fermi_velocity_1e5_m_per_s": 3.88, "resistivity_times_mean_free_path_1e-16_ohm_m2": 200, "lowest_plasma_frequency_eV": 0.84, "highest_plasma_frequency_eV": 1.29, "resistivity_times_mean_free_path_along_best_axis_1e-16_ohm_m2": 131, "resistivity_times_mean_free_path_along_worst_axis_1e-16_ohm_m2": 272}, "ground_state": {"method": "r²SCAN+rVV10", "program": "dft", "energy_above_hull_meV_per_atom": 55, "magnetic_order": "none"}, "notes_on_the_results": {"notes": ["The plasma frequency is 0.84 eV in the ab plane and 1.29 along c, with a root mean square of 1.01. On their own k-mesh, these sums have 0.065 states per eV and atom at the Fermi level.", "The resistivity times λ is 272 × 10⁻¹⁶ Ω m² in the ab plane and 131 along c, with a harmonic mean of 200.", "In this method it has few carriers, whose number rests on a slight overlap of the bands, so these figures are only rough."]}, "run_times": {"this_property": ["r²SCAN+rVV10 single point with band energies (6 atoms, 392 k-points, bands at 66 k-points): 20 s on 4 vCPUs (Intel Xeon).", "r²SCAN+rVV10 single point with band energies, 4 runs (6 atoms, 392 k-points): from 7 s (bands at 320 k-points) to 11 s (bands at 144 k-points) on 16 vCPUs (Intel Xeon), summing to 38 s.", "BoltzTraP2, band interpolation and Boltzmann transport, 3 runs (6 atoms, 2 bands): from 4 s (144 irreducible k-points) to 5 s (66 irreducible k-points) on 4 vCPUs (AMD EPYC), summing to 13 s.", "Together these used 12 vCPU-minutes."]}}